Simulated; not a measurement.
{"defect": "Si in place of Mo", "place": "in the electrode's outer plane at interface 1", "stack": "monoclinic HfO₂(010) between Mo(110) electrodes with 5.6 more O per nm²", "series": ["The electrode's outermost Mo site at interface 1, in a stack of monoclinic HfO₂(010) between Mo(110) electrodes with 5.6 more O per nm², by what takes it", "Si in place of Mo, in a stack of monoclinic HfO₂(010) between Mo(110) electrodes with 5.6 more O per nm², by its depth"], "model": "The clean cell has 255 atoms and an area of 107 Å², with sides of 10.6 and 10.2 Å. It repeats the electrode and the oxide with no vacuum, so it's a shorted capacitor with two interfaces, whose outer planes of metal are 21.5 Å apart. The electrode is 5 atomic planes of bcc Mo(110). It's strained by +2.5% and −1.0% in the plane, to fit the oxide, which has r²SCAN's lattice. The oxide has 6 O atoms beyond its formula for each interface. From interface 1 to 2, its planes of 8 cations have 14, 16, 16, 16, 16, 16, 16 and 14 O atoms before, between and after them. The learned potential PET-MAD annealed its faces from 2200 K, with springs that kept the electrode whole and the layers from mixing. r²SCAN took the lowest of 3 such stacks, tried 14 local disturbances on it (none of the last round lowered it by over 0.06 eV), and relaxed its atoms and period. It is one model, and a real interface has many structures.", "method": "Plane-wave PAW DFT, with waves that fade out about a cutoff of 510 eV and end at 561, a shifted 2×2×1 k-mesh and 0.2 eV of Gaussian smearing, extrapolated to none. The meta-GGA r²SCAN relaxed all the atoms. The screened hybrid HSE06, the meta-GGA LAK and the GGA PBEsol are single points on its structures. Each functional's last run had a search for lower electronic states, and a free spin unless a note says otherwise. A hybrid gives the oxide the widest gap of these, and is the least suited to the metal. The learned potential PET-MAD relaxed 11 starts at this site. r²SCAN relaxed 3 of the resulting forms. Before r²SCAN's lowest form was chosen, another learned potential relaxed 64 distortions of the best so far, and r²SCAN relaxed 3 of the new forms that it gave. The lattice is the clean stack's. Every formation energy includes r²SCAN's step to a 4×4×1 mesh, which is +0.02 eV. The oxide's band edges are its bulk's in the same functional, lined up by the potential at its inner atoms. The cell is neutral, so any charge on the defect comes from the electrodes, whose Fermi level sets it. Every value is for this cell's 9.4 × 10¹³ defects per cm², with no correction to a lone defect. Inside the oxide that density favours smaller charges, lowers a positive defect's levels and raises a negative one's. No value has vibrations or temperature.", "known_errors": "Against 10 measured barriers for electrons, in stacks with stoichiometric interfaces, HSE06 was 1.34 eV off on average (42% of their size), mostly too low. That failed our check, as it did no better between like cases than predicting no change. Against 8 measured barriers for electrons, in stacks with oxidised interfaces, HSE06 was 0.80 eV off on average (25% of their size), mostly too low. That failed our check, as it did no better between like cases than predicting no change. A defect's shift of the barrier had the measured sign in 9 of 9 cases in HSE06, as a median over sites, though 7 of those medians were under 0.1 eV. No formation energy or size of a shift was checked. Where this model's barriers differ from a real gate's, a defect inside the oxide can take another charge there, and its energy differs by about its charge times that. In r²SCAN, doubling the cell's area (at one k-point) lowered the formation energies of charged defects inside the oxide by 0.07 to 0.21 eV in HfO₂ (four cases, averaging 3.5% of their mean size) and by 0.4 to 0.5 eV in SiO₂ (three, 23%). It moved two in amorphous Al₂O₃ by −0.1 and +0.7 eV, the second of which had rebuilt the small cell's glass, and two at an interface by up to 0.06 eV. A harder search, from other random starts, agreed within 0.02 eV in 22 of 23 sampled cases, and lowered one O vacancy in a glass by 1.4 eV (23%). Both used only PET-MAD. Further starts from another learned potential lowered 5 of 50 cases by over 0.1 eV, by a median of 0.4 eV (19%) and up to 4.8, and the method says whether this case had those. No search annealed, so a lower form can still be missed, above all in a glass.", "notes": ["In r²SCAN O76 and O244 have moved in a chain, so in effect one O has left its site, 1.4 Å from the electrode's outer plane at interface 1, for a place 3.7 Å away and 1.4 Å from the electrode's outer plane at interface 1. So the values are of the defect together with that rearrangement.", "The barrier's shift is this form's, and not the defect's in general. In r²SCAN another form, in which no atom has left its site, is 0.33 eV higher, and at this cell's density shifts it by +0.12 eV instead of +0.00."], "conventions": "A formation energy exchanges atoms with Si and bcc Mo. A solid element has its r²SCAN structure and no spin, and a hybrid's energy for a metal is a doubtful zero. Edges and peaks count from the Fermi level, and the near atoms' places from the defect, with z rising through the oxide from interface 1 to 2. The barrier runs from the Fermi level to the oxide's conduction edge. The bands' shift fades towards a far electrode because the two are shorted. The barrier's shift follows that of the bands back to the nearer interface, and a positive one raises the electrode's effective work function.", "the_site_in_the_clean_stack_in_r²SCAN": [{"atom": "Mo75", "bonds_angstrom": ["O 2.18", "O 2.22", "Mo 2.56", "Mo 2.64", "Mo 2.66", "Mo 2.68", "Mo 2.88", "Mo 3.07", "Mo 3.12", "Mo 3.14", "Mo 3.19"], "bader_charge": 0.45}], "electron_barrier_of_the_clean_interface_eV": {"HSE06": 1.72, "LAK": 1.47, "r²SCAN": 1.32, "PBEsol": 1.06}, "shift_of_that_barrier_eV": {"HSE06": 0.01, "LAK": 0.01, "r²SCAN": 0.0, "PBEsol": -0.01}, "agreement_of_the_functionals": {"formation_energy": "the same sign in all, with a spread of 0.19 eV, or 25% of its mean size", "shift_of_the_barrier": "within 0.02 eV of zero in all, with a spread of 0.02 eV"}, "relaxed_structure": {"r²SCAN": {"bonds_angstrom": {"Si256": {"Mo57": 2.47, "Mo60": 2.51, "Mo74": 2.59, "Mo68": 2.61, "Mo71": 2.71, "Mo59": 2.83, "Mo58": 2.84, "Mo70": 3.05}}, "new_bonds_between_host_atoms_angstrom": {"Mo63–O245": 2.36, "Mo69–O244": 2.27, "Mo70–O76": 2.36, "Mo73–O244": 2.1, "O76–Hf86": 2.05, "Hf90–O244": 2.15}, "broken_bonds_angstrom": {"Mo63–O76": 4.37, "Mo67–O81": 3.3, "Mo70–O244": 3.41, "Mo73–O245": 3.57, "O76–Hf87": 4.27, "Hf86–O244": 3.11, "Hf88–O244": 4.37}, "largest_move_of_a_host_atom_angstrom": {"within 5 Å": 2.39, "beyond": 0.28}, "near_atoms_angstrom": {"Si256": [0.0, 0.0, 0.0], "Mo57": [1.18, -1.03, -1.92], "Mo60": [-1.36, 1.06, -1.82], "Mo74": [-0.16, -2.53, 0.5], "Mo68": [0.21, 2.55, 0.51], "Mo71": [2.61, 0.71, 0.17], "O80": [0.01, 1.43, 2.39], "Mo59": [-1.58, -1.62, -1.7], "Mo58": [1.36, 1.7, -1.82], "O76": [0.89, -1.66, 2.25], "Mo70": [2.38, -1.86, 0.43], "Mo63": [-2.98, -0.57, 0.53], "Mo72": [-2.52, 2.06, 0.37], "O81": [-2.58, 0.85, 2.01], "O245": [-1.94, -2.35, 1.68], "Hf88": [-0.13, -0.22, 3.52], "Mo45": [-0.12, 0.03, -4.03]}}}, "other_minima_without_the_electronic_search": {"r²SCAN": [{"eV_higher": 0.33, "bonded_to": "eight Mo"}, {"eV_higher": 0.54, "bonded_to": "seven Mo and one O"}, {"eV_higher": 0.61, "bonded_to": "three Mo and two O"}]}, "electrons": {"HSE06": {"oxide_edges_nearest_the_defect_in_the_clean_stack_eV": {"valence": -3.96, "conduction": 1.72}, "bader_charges": {"Si256": -0.38, "Mo57": 0.0, "Mo60": -0.01, "Mo74": 0.85, "Mo68": 0.51, "Mo71": 0.07, "Mo59": 0.06}, "their_changes_from_the_clean_stack": {"Mo57": -0.07, "Mo60": -0.07, "Mo74": 0.12, "Mo68": 0.1, "Mo71": 0.05, "Mo59": 0.03}, "spin_on_the_near_atoms_muB": 0.0, "shift_of_the_oxide's_bands_eV_by_distance_from_that_interface": {"4 Å": 0.03, "8 Å": 0.0, "11 Å": -0.01, "14 Å": 0.0, "17 Å": 0.0}}, "LAK": {"oxide_edges_nearest_the_defect_in_the_clean_stack_eV": {"valence": -3.34, "conduction": 1.47}, "bader_charges": {"Si256": -0.59, "Mo57": 0.03, "Mo60": 0.02, "Mo74": 0.89, "Mo68": 0.52, "Mo71": 0.1, "Mo59": 0.08}, "their_changes_from_the_clean_stack": {"Mo57": -0.05, "Mo60": -0.06, "Mo74": 0.17, "Mo68": 0.12, "Mo71": 0.08, "Mo59": 0.04}, "spin_on_the_near_atoms_muB": 0.0, "shift_of_the_oxide's_bands_eV_by_distance_from_that_interface": {"4 Å": 0.03, "8 Å": 0.0, "11 Å": 0.0, "14 Å": 0.0, "17 Å": 0.0}}, "r²SCAN": {"oxide_edges_nearest_the_defect_in_the_clean_stack_eV": {"valence": -3.26, "conduction": 1.32}, "bader_charges": {"Si256": -0.44, "Mo57": 0.01, "Mo60": 0.0, "Mo74": 0.86, "Mo68": 0.52, "Mo71": 0.08, "Mo59": 0.06}, "their_changes_from_the_clean_stack": {"Mo57": -0.05, "Mo60": -0.05, "Mo74": 0.13, "Mo68": 0.11, "Mo71": 0.07, "Mo59": 0.03}, "spin_on_the_near_atoms_muB": 0.0, "shift_of_the_oxide's_bands_eV_by_distance_from_that_interface": {"4 Å": 0.03, "8 Å": 0.0, "11 Å": -0.01, "14 Å": 0.0, "17 Å": 0.0}}, "PBEsol": {"oxide_edges_nearest_the_defect_in_the_clean_stack_eV": {"valence": -2.92, "conduction": 1.06}, "bader_charges": {"Si256": -0.3, "Mo57": -0.01, "Mo60": -0.01, "Mo74": 0.8, "Mo68": 0.5, "Mo71": 0.06, "Mo59": 0.04}, "their_changes_from_the_clean_stack": {"Mo57": -0.05, "Mo60": -0.05, "Mo74": 0.1, "Mo68": 0.1, "Mo71": 0.05, "Mo59": 0.02}, "spin_on_the_near_atoms_muB": 0.0, "shift_of_the_oxide's_bands_eV_by_distance_from_that_interface": {"4 Å": 0.02, "8 Å": -0.01, "11 Å": -0.01, "14 Å": 0.0, "17 Å": 0.0}}}, "run_times": ["search of the defect's forms with the learned potential PET-MAD (255 atoms): 133 s on 16 vCPUs (AMD EPYC).", "relaxation with r²SCAN, 8 runs (255 atoms): 154 to 1,377 s each on 16 vCPUs (AMD EPYC, Intel Xeon, Intel Xeon 6975P-C).", "single point with r²SCAN, 3 runs (255 atoms): 282 to 2,928 s each on 32 vCPUs (AMD EPYC, Intel Xeon).", "relaxations with a learned potential, and not DFT (255 atoms): 7 s on one shared H100.", "single point with r²SCAN (255 atoms): 19 s on one H100.", "single point with HSE06, 2 runs (255 atoms): 253 to 493 s each on one H100.", "single point with LAK, 2 runs (255 atoms): 1,455 to 1,732 s each on 32 vCPUs (AMD EPYC).", "single point with PBEsol, 2 runs (255 atoms): 464 to 1,494 s each on 32 vCPUs (AMD EPYC, AMD EPYC 9755)."]}